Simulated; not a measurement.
{"series": "ZrO2 with n Te on cation sites, in a cell of 32 formula units, stress-free", "what_changes": "the number n", "about": "These values are gathered from the members' own records, and the series may have further members that aren't given here. A pair of members is compared in the methods that have both. The methods disagree on it if two put it in opposite orders, each by more than any stated margin, and it's otherwise too close to tell if one is within that margin. Signs are counted likewise. A percentage is null where the mean size is within the margin. Agreement between methods doesn't show that they're right.", "quantities": [{"quantity": "the monoclinic (P2₁/c) phase's energy over the polar phase's, in meV per formula unit"}, {"quantity": "the tetragonal (P4₂/nmc) phase's energy over the polar phase's, in meV per formula unit"}, {"quantity": "the polar phase's gap, in eV", "methods_and_checks": ["DFT, from structures that the learned potential PET-MAD proposed. Each semilocal functional has its own relaxations, and any other method is a single point on those of r²SCAN+rVV10. The gap counts a defect's level. The nearest checks against measurements follow. The HSE06 gap, against a film of Hf0.5Zr0.5O2: 6% too high on 1 value (mark 10%). This met our marks."], "agreement": {"margin": 0.03, "all methods": {"on_each_pair's_order": {"agree": 5, "disagree": 0, "too_close_to_tell": 1}}}}, {"quantity": "the barrier to uniform reversal by the tetragonal structure, in meV per formula unit"}, {"quantity": "the barrier to uniform reversal across the cation planes, in meV per formula unit"}, {"quantity": "the barrier on the lowest free path found, in meV per formula unit"}, {"quantity": "the polarisation that reverses by the tetragonal structure, in μC/cm²", "methods_and_checks": ["DFT, from structures that the learned potential PET-MAD proposed. Each semilocal functional has its own relaxations, and any other method is a single point on those of r²SCAN+rVV10. The nearest checks against measurements follow, for r²SCAN+rVV10. The polarisation by the tetragonal route, against spontaneous ones inferred from Y-doped HfO2 films: 12% off on 3 values (mark 20%). This met our marks. That polarisation, against √3 times the remanent one of (111) HfO2 films with Ce, Y or Zr: 2.1 times as large on 5 values (mark 20%); the changes are 46% off; 2 of 2 go the right way. This missed our marks. A remanent value counts only the part of a film that is polar and switches."], "agreement": {"margin": 0.3, "all methods": {"on_each_pair's_order": {"agree": 6, "disagree": 0}}}}, {"quantity": "the polarisation that reverses across the cation planes, in μC/cm²", "methods_and_checks": ["DFT, from structures that the learned potential PET-MAD proposed. Each semilocal functional has its own relaxations, and any other method is a single point on those of r²SCAN+rVV10. The nearest checks against measurements follow, for r²SCAN+rVV10. The polarisation by the tetragonal route, against spontaneous ones inferred from Y-doped HfO2 films: 12% off on 3 values (mark 20%). This met our marks. That polarisation, against √3 times the remanent one of (111) HfO2 films with Ce, Y or Zr: 2.1 times as large on 5 values (mark 20%); the changes are 46% off; 2 of 2 go the right way. This missed our marks. A remanent value counts only the part of a film that is polar and switches."], "agreement": {"margin": 0.3, "all methods": {"on_each_pair's_order": {"agree": 6, "disagree": 0}}}}]}